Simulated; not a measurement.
{"formula": "C16H22Br6F2N2Sn", "space_group": "P-1", "property": "electric field gradients and quadrupole couplings", "method": {"name": "r²SCAN+rVV10", "program": "dft", "known_error": "In our tests on 74 crystals, 83 quadrupole couplings of various elements lay typically 10% from the measured ones, and within 25% four times in five, though small ones can be far off."}, "notes": ["The gradients are for atoms at rest. Vzz is the tensor's principal value of largest size. A coupling is the size of eQVzz/h, for the isotope's tabulated quadrupole moment Q (Stone, IAEA, INDC(NDS)-0833, 2021). A site's number counts its element's sites in the structure's order.", "Spin–orbit coupling is left out, which can move the gradients at and beside Sn. In our tests it moved some heavy elements' by next to nothing, and Bi's in Bi₂Se₃ by over half.", "Our tests had no ²H, and no ¹⁴N in a molecule. Where water or a CH₃, NH₃ or NH₄ group turns, a measured coupling is an average, and can be far smaller.", "The remaining notes are on the crystal's structure and ground state.", "In a crystal of molecules, the gap in r²SCAN+rVV10 was typically 35 to 45% narrower than by G₀W₀ in our tests."], "structure": {"cell": {"a": 7.228, "b": 8.029, "c": 10.947, "alpha": 92.91, "beta": 94.75, "gamma": 109.3}, "sites": [["N", "2i", 0.4063, 0.8028, 0.2], ["H", "2i", 0.0204, 0.6162, 0.6718], ["H", "2i", 0.1618, 0.9253, 0.3646], ["H", "2i", 0.2528, 0.5433, 0.2399], ["H", "2i", 0.2678, 0.5733, 0.0805], ["H", "2i", 0.2842, 0.8412, 0.1871], ["H", "2i", 0.3294, 0.5443, 0.6664], ["H", "2i", 0.3618, 0.1701, 0.6636], ["H", "2i", 0.4796, 0.5722, 0.1758], ["H", "2i", 0.4468, -0.0131, 0.6696], ["H", "2i", 0.4994, 0.8692, 0.1385], ["H", "2i", 0.446, 0.3387, 0.4923], ["Sn", "1a", 0, 0, 0], ["C", "2i", 0.078, 0.7707, 0.5167], ["C", "2i", 0.1199, 0.6648, 0.603], ["C", "2i", 0.2007, 0.8399, 0.4281], ["C", "2i", 0.2929, 0.626, 0.599], ["C", "2i", 0.3473, 0.6084, 0.172], ["C", "2i", 0.3727, 0.7976, 0.4238], ["C", "2i", 0.4184, 0.6908, 0.5095], ["C", "2i", 0.5072, 0.869, 0.3274], ["Br", "2i", 0.1158, 0.2725, 0.8644], ["Br", "2i", 0.2414, 0.8587, 0.9084], ["Br", "2i", 0.2729, 0.1687, 0.1779], ["F", "2i", 0.0908, 0.1922, 0.4817]], "relaxed_in": "r²SCAN+rVV10", "starting_structure": "a measured one from the Crystallography Open Database"}, "values": {"sites": {"N": {"Vzz_1e21_V_per_m2": 1.6, "asymmetry": 0.78, "isotope": "14N", "quadrupole_coupling_size_MHz": 0.793, "highest_NQR_line_MHz": 0.75}, "H1": {"Vzz_1e21_V_per_m2": 2.93, "asymmetry": 0.06, "isotope": "2H", "quadrupole_coupling_size_MHz": 0.203, "highest_NQR_line_MHz": 0.155}, "H2": {"Vzz_1e21_V_per_m2": 2.78, "asymmetry": 0.08, "isotope": "2H", "quadrupole_coupling_size_MHz": 0.192, "highest_NQR_line_MHz": 0.148}, "H3": {"Vzz_1e21_V_per_m2": 2.82, "asymmetry": 0.08, "isotope": "2H", "quadrupole_coupling_size_MHz": 0.195, "highest_NQR_line_MHz": 0.15}, "H4": {"Vzz_1e21_V_per_m2": 2.71, "asymmetry": 0.07, "isotope": "2H", "quadrupole_coupling_size_MHz": 0.188, "highest_NQR_line_MHz": 0.144}, "H5": {"Vzz_1e21_V_per_m2": 2.98, "asymmetry": 0.03, "isotope": "2H", "quadrupole_coupling_size_MHz": 0.206, "highest_NQR_line_MHz": 0.156}, "H6": {"Vzz_1e21_V_per_m2": 2.89, "asymmetry": 0.06, "isotope": "2H", "quadrupole_coupling_size_MHz": 0.2, "highest_NQR_line_MHz": 0.153}, "H7": {"Vzz_1e21_V_per_m2": 2.66, "asymmetry": 0.06, "isotope": "2H", "quadrupole_coupling_size_MHz": 0.184, "highest_NQR_line_MHz": 0.141}, "H8": {"Vzz_1e21_V_per_m2": 2.76, "asymmetry": 0.07, "isotope": "2H", "quadrupole_coupling_size_MHz": 0.191, "highest_NQR_line_MHz": 0.147}, "H9": {"Vzz_1e21_V_per_m2": 2.63, "asymmetry": 0.07, "isotope": "2H", "quadrupole_coupling_size_MHz": 0.182, "highest_NQR_line_MHz": 0.14}, "H10": {"Vzz_1e21_V_per_m2": 2.86, "asymmetry": 0.02, "isotope": "2H", "quadrupole_coupling_size_MHz": 0.198, "highest_NQR_line_MHz": 0.149}, "H11": {"Vzz_1e21_V_per_m2": 2.85, "asymmetry": 0.08, "isotope": "2H", "quadrupole_coupling_size_MHz": 0.197, "highest_NQR_line_MHz": 0.152}, "Sn": {"Vzz_1e21_V_per_m2": 2.75, "asymmetry": 0.23}, "C1": {"Vzz_1e21_V_per_m2": -4.45, "asymmetry": 0.8}, "C2": {"Vzz_1e21_V_per_m2": 2.46, "asymmetry": 0.2}, "C3": {"Vzz_1e21_V_per_m2": 2.34, "asymmetry": 0.16}, "C4": {"Vzz_1e21_V_per_m2": 2.98, "asymmetry": 0.08}, "C5": {"Vzz_1e21_V_per_m2": 4.18, "asymmetry": 0.07}, "C6": {"Vzz_1e21_V_per_m2": 2.26, "asymmetry": 0.61}, "C7": {"Vzz_1e21_V_per_m2": 2.65, "asymmetry": 0.11}, "C8": {"Vzz_1e21_V_per_m2": 3.94, "asymmetry": 0.3}, "Br1": {"Vzz_1e21_V_per_m2": 35.9, "asymmetry": 0.16, "Vzz_axis": "towards a neighbouring Sn", "isotope": "79Br", "quadrupole_coupling_size_MHz": 268, "highest_NQR_line_MHz": 135}, "Br2": {"Vzz_1e21_V_per_m2": 37.9, "asymmetry": 0.15, "Vzz_axis": "towards a neighbouring Sn", "isotope": "79Br", "quadrupole_coupling_size_MHz": 283, "highest_NQR_line_MHz": 142}, "Br3": {"Vzz_1e21_V_per_m2": 38.6, "asymmetry": 0.1, "Vzz_axis": "towards a neighbouring Sn", "isotope": "79Br", "quadrupole_coupling_size_MHz": 288, "highest_NQR_line_MHz": 144}, "F": {"Vzz_1e21_V_per_m2": 27.4, "asymmetry": 0.19}}}, "ground_state": {"method": "r²SCAN+rVV10", "program": "dft", "energy_above_hull_meV_per_atom": 133, "magnetic_order": "none"}, "notes_on_the_results": {"notes": ["By Löwdin's projections, Br1's p orbital along the axis of Vzz holds 1.60 electrons, and the two across it 1.94 each on average; Br2's p orbital along the axis of Vzz holds 1.57 electrons, and the two across it 1.93 each on average; Br3's p orbital along the axis of Vzz holds 1.57 electrons, and the two across it 1.94 each on average. These counts move charge from anions to cations, so they compare only between sites with like neighbours, and to about 0.03 electron. In our tests such counts followed large changes of a gradient, but not always those of about 10%.", "The remaining notes are on the crystal's structure and ground state.", "Its volume ends 6% smaller than in the measured structure from which it began. The calculation leaves out thermal and zero-point expansion."]}, "run_times": {"this_property": ["r²SCAN+rVV10 single point with electric field gradients (49 atoms, 75 k-points): 31 s on 16 vCPUs (Intel Xeon).", "r²SCAN+rVV10 single point (49 atoms, 75 k-points): 36 s on 16 vCPUs (Intel Xeon).", "Together these used 18 vCPU-minutes."]}}